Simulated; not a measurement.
{"formula": "Sc6HfZr5", "space_group": "C2/m", "property": "electric field gradients and quadrupole couplings", "method": {"name": "r²SCAN", "program": "dft", "known_error": "In our tests on 74 crystals, 83 quadrupole couplings of various elements lay typically 10% from the measured ones, and within 25% four times in five, though small ones can be far off."}, "notes": ["The gradients are for atoms at rest. Vzz is the tensor's principal value of largest size. A coupling is the size of eQVzz/h, for the isotope's tabulated quadrupole moment Q (Stone, IAEA, INDC(NDS)-0833, 2021). A site's number counts its element's sites in the structure's order.", "Spin–orbit coupling is left out, which can move the gradients at and beside Hf. In our tests it moved some heavy elements' by next to nothing, and Bi's in Bi₂Se₃ by over half."], "caution": "Some of these results are doubtful; see the notes after them.", "values": {"sites": {"Sc1": {"Vzz_1e21_V_per_m2": -2.62, "asymmetry": 0.08, "Vzz_axis": "at 87° to its shortest bond (to Sc)", "isotope": "45Sc", "quadrupole_coupling_size_MHz": 14.0, "highest_NQR_line_MHz": 2.99}, "Sc2": {"Vzz_1e21_V_per_m2": -2.62, "asymmetry": 0.06, "Vzz_axis": "at 88° to its shortest bond (to Sc)", "isotope": "45Sc", "quadrupole_coupling_size_MHz": 13.9, "highest_NQR_line_MHz": 2.99}, "Hf": {"Vzz_1e21_V_per_m2": 0.93, "asymmetry": 0.01, "isotope": "177Hf", "quadrupole_coupling_size_MHz": 76.0, "highest_NQR_line_MHz": 16.3}, "Zr1": {"Vzz_1e21_V_per_m2": -1.15, "asymmetry": 0.14, "isotope": "91Zr", "quadrupole_coupling_size_MHz": 4.9, "highest_NQR_line_MHz": 1.46}, "Zr2": {"Vzz_1e21_V_per_m2": null}, "Zr3": {"Vzz_1e21_V_per_m2": -1.15, "asymmetry": 0.15, "isotope": "91Zr", "quadrupole_coupling_size_MHz": 4.89, "highest_NQR_line_MHz": 1.46}}}, "structure": {"cell": {"a": 5.531, "b": 9.591, "c": 10.866, "beta": 99.87}, "sites": [["Sc", "4i", 0.2494, 0, 0.7514], ["Sc", "8j", 0.2491, 0.1661, 0.2487], ["Hf", "2a", 0, 0, 0], ["Zr", "2d", 0, 0.5, 0.5], ["Zr", "4g", 0, 0.3334, 0], ["Zr", "4h", 0, 0.1668, 0.5]], "relaxed_in": "r²SCAN", "starting_structure": "a calculated one from the Alexandria database"}, "ground_state": {"method": "r²SCAN", "program": "dft", "energy_above_hull_meV_per_atom": 99, "magnetic_order": "none"}, "notes_on_the_results": {"notes": ["In 10²¹ V/m², Vzz comes out as +0.19 (asymmetry 0.40) at Zr2. That isn't given as a value, since it changes much with the k-points.", "At Hf, Zr1 and Zr3, a coarser mesh of k-points may change the gradient by up to a quarter, or by 0.04 × 10²¹ V/m² where it is small."]}, "run_times": {"this_property": ["r²SCAN single point with electric field gradients, 2 runs (12 atoms): 19 s (324 k-points) and 35 s (720 k-points) on 16 vCPUs (Intel Xeon)."]}}